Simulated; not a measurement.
{"formula": "Mg2TiFeRh4", "space_group": "P4/mmm", "property": "electric field gradients and quadrupole couplings", "method": {"name": "r²SCAN", "program": "dft", "known_error": "In our tests on 74 crystals, none a known magnet or with a U, 83 quadrupole couplings lay typically 10% from the measured ones, but small ones can be far off, and in four salts with nearly degenerate d orbitals Fe's Mössbauer splittings were mostly 1.6 to 3 times too large."}, "notes": ["The gradients are for atoms at rest. Vzz is the tensor's principal value of largest size. A coupling is the size of eQVzz/h, for the isotope's tabulated quadrupole moment Q (Stone, IAEA, INDC(NDS)-0833, 2021). A site's number counts its element's sites in the structure's order.", "The gradients are those of the magnetic state, whose order, uneven filling of the orbitals or slight distortion can give a site a gradient or an asymmetry that the structure's symmetry forbids. Where it makes a site's atoms differ, the largest is given. An NQR line leaves out the hyperfine field of that order, which would split it.", "The remaining notes are on the crystal's structure and ground state.", "r²SCAN puts the magnetic metals Cr, Fe and Co too low in energy beside many of their compounds, so one that has been made can seem unstable, most of all where that element is among its competing phases.", "r²SCAN can give a metal moments that are too large, or that the real one lacks, and can choose the wrong order."], "caution": "Some of these results are doubtful; see the notes after them.", "structure": {"cell": {"a": 4.307, "c": 6.107}, "sites": [["Mg", "1a", 0, 0, 0], ["Mg", "1d", 0.5, 0.5, 0.5], ["Ti", "1b", 0, 0, 0.5], ["Fe", "1c", 0.5, 0.5, 0], ["Rh", "4i", 0, 0.5, 0.2482]], "relaxed_in": "r²SCAN", "starting_structure": "a calculated one from the Open Quantum Materials Database"}, "values": {"sites": {"Mg1": {"Vzz_1e21_V_per_m2": -0.1, "asymmetry": 0.0, "isotope": "25Mg", "quadrupole_coupling_size_MHz": 0.479, "highest_NQR_line_MHz": 0.144}, "Mg2": {"Vzz_1e21_V_per_m2": 0.13, "asymmetry": 0.0, "isotope": "25Mg", "quadrupole_coupling_size_MHz": 0.614, "highest_NQR_line_MHz": 0.184}, "Ti": {"Vzz_1e21_V_per_m2": -0.04, "asymmetry": 0.0, "Vzz_axis": "along c", "isotope": "49Ti", "quadrupole_coupling_size_MHz": 0.26, "highest_NQR_line_MHz": 0.056}, "Fe": {"Vzz_1e21_V_per_m2": 0.28, "asymmetry": 0.0}, "Rh": {"Vzz_1e21_V_per_m2": -2.9, "asymmetry": 0.85}}}, "ground_state": {"method": "r²SCAN", "program": "dft", "energy_above_hull_meV_per_atom": 14, "magnetic_order": "ferromagnetic"}, "notes_on_the_results": {"notes": ["At Mg1, Mg2, Fe and Rh, a coarser mesh of k-points may change the gradient by up to a quarter, or by 0.04 × 10²¹ V/m² where it is small.", "Where the asymmetry is near 1, Vzz's sign and axis say little."]}, "run_times": {"this_property": ["r²SCAN single point with electric field gradients, 2 runs (8 atoms, spin-polarised): 33 s (1,694 k-points) and 60 s (3,528 k-points) on 16 vCPUs (AMD EPYC)."]}}